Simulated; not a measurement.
{"formula": "La3Pd2PtIn3", "space_group": "P-62m", "property": "orbital make-up of the electronic states", "method": {"name": "r²SCAN, with Löwdin's projections of the states", "program": "our DFT code", "known_error": "In our tests on 61 crystals, our DFT code and VASP agreed within 0.05 eV on a centre and 1 point on a share nine times in ten, but another choice of orbitals often changes a share by 10 to 60% of itself, and typically moves a centre by 0.1 eV, or by 0.3 for an early metal's d and 0.7 for a metal's p."}, "notes": ["Our DFT code projects the states on free atoms' orbitals, made orthogonal by Löwdin's method, and our own script averages over energy, so counts and shares are approximate.", "A shell's centre is the mean energy of the middle 80% of its filled states, over all its element's atoms, and its marks are the means around their 10% and 90% points. Its count includes its share of the bonds, so a formally empty shell has one too.", "Energies are from the Fermi level, and states are counted down to −12 eV, or −17 for La 5d, In 5s and In 5p. A shell may have gaps between its marks, so its centre is a mean and needn't be a level. Weight in a distant band can pull a mark far out, and the centre too.", "Densities of states are of both spins, and are converged to about 5%, except beside narrow peaks and in dips. Those at the Fermi level are averaged over about 0.1 eV, so beside a steep edge they take in its tail.", "The rest of the states lies in shells that aren't named, such as most elements' outer s, or in no orbital, as between the atoms. Most metals' empty p shells aren't projected on, so their neighbours' counts and shares take in part of that weight.", "The d shell of La is wide enough to take in part of the neighbours' states, so its weight in the filled states and at the Fermi level can be too high.", "The f shell of La is empty in the free atom, so its count is mixed in from other states, and its weight in the filled states and at the Fermi level depends much on the projection.", "These states are calculated without spin–orbit coupling, which would split In 5p and Pt 5d."], "structure": {"cell": {"a": 7.762, "c": 4.168}, "sites": [["La", "3f", 0.4106, 0, 0], ["Pd", "2d", "1/3", "2/3", 0.5], ["Pt", "1a", 0, 0, 0], ["In", "3g", 0.7534, 0, 0.5]], "relaxed_in": "r²SCAN", "starting_structure": "a calculated one from the Open Quantum Materials Database"}, "values": {"filled_shells": {"La 5d": {"electrons_per_atom": 2.1, "centre_eV": -2.25, "lower_mark_eV": -5.2, "upper_mark_eV": -0.2}, "La 4f": {"electrons_per_atom": 0.2, "centre_eV": -1.72, "lower_mark_eV": -3.8, "upper_mark_eV": -0.1}, "Pd 4d": {"electrons_per_atom": 9.2, "centre_eV": -3.27, "lower_mark_eV": -3.8, "upper_mark_eV": -2.6}, "Pt 5d": {"electrons_per_atom": 8.9, "centre_eV": -3.3, "lower_mark_eV": -4.5, "upper_mark_eV": -2.1}, "In 5s": {"electrons_per_atom": 1.2, "centre_eV": -5.56, "lower_mark_eV": -7.6, "upper_mark_eV": -1.8}, "In 5p": {"electrons_per_atom": 2.0, "centre_eV": -2.25, "lower_mark_eV": -5.2, "upper_mark_eV": -0.3}}, "states_at_the_fermi_level_per_eV_per_atom": 0.9, "mean_states_per_eV_per_atom_in_ranges_from_the_fermi_level": {"−1.5 to 0 eV": 0.52, "−0.3 to 0 eV": 0.68, "0 to 0.3 eV": 0.69, "0 to 1.5 eV": 0.6}, "shares_at_the_fermi_level_percent": {"La 5d": 40, "In 5p": 36, "La 4f": 6, "Pt 5d": 5, "Pd 4d": 4, "In 5s": 1, "the rest": 7}, "states_at_the_fermi_level_per_eV_per_atom_of_its_element": {"La 5d": 1.08, "La 4f": 0.16, "Pd 4d": 0.17, "Pt 5d": 0.37, "In 5s": 0.037, "In 5p": 0.98}}, "ground_state": {"method": "r²SCAN", "program": "our DFT code", "energy_above_hull_meV_per_atom": 24, "magnetic_order": "none"}, "notes_on_the_results": {"notes": ["Within 1.5 eV of the Fermi level the density of states, per eV and atom and averaged over about 0.1 eV, is highest (1.03) at the upper end of that range. Within 1.5 eV of the Fermi level it is lowest (0.23) at −1.35 eV."]}, "run_times": {"this_property": ["Our DFT code, r²SCAN single point with density of states (9 atoms, 324 k-points, 1,600-point k-mesh for the density of states): 40 s on 16 vCPUs (AMD EPYC)."]}}